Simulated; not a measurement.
{"formula": "ScMn3Rh4", "space_group": "Im-3m", "property": "electric field gradients and quadrupole couplings", "method": {"name": "r²SCAN", "program": "dft", "known_error": "In our tests on 74 crystals, none a known magnet or with a U, 83 quadrupole couplings lay typically 10% from the measured ones, but small ones can be far off, and in four salts with nearly degenerate d orbitals Fe's Mössbauer splittings were mostly 1.6 to 3 times too large."}, "notes": ["The gradients are for atoms at rest. Vzz is the tensor's principal value of largest size. A coupling is the size of eQVzz/h, for the isotope's tabulated quadrupole moment Q (Stone, IAEA, INDC(NDS)-0833, 2021).", "The gradients are those of the magnetic state, whose order, uneven filling of the orbitals or slight distortion can give a site a gradient or an asymmetry that the structure's symmetry forbids. Where it makes a site's atoms differ, the largest is given. An NQR line leaves out the hyperfine field of that order, which would split it.", "The remaining notes are on the crystal's structure and ground state.", "r²SCAN can give a metal moments that are too large, or that the real one lacks, and can choose the wrong order.", "r²SCAN's large moments on Mn made several metals' volumes over 5% too large in our tests."], "caution": "Some of these results are doubtful; see the notes after them.", "structure": {"cell": {"a": 6.143}, "sites": [["Sc", "2a", 0, 0, 0], ["Mn", "6b", 0, 0.5, 0.5], ["Rh", "8c", 0.25, 0.25, 0.25]], "relaxed_in": "r²SCAN", "starting_structure": "a calculated one from the Alexandria database"}, "values": {"sites": {"Sc": {"Vzz_1e21_V_per_m2": 0.0}, "Mn": {"Vzz_1e21_V_per_m2": 0.65, "asymmetry": 0.0, "Vzz_axis": "along ⟨100⟩", "isotope": "55Mn", "quadrupole_coupling_size_MHz": 5.16, "highest_NQR_line_MHz": 1.55}, "Rh": {"Vzz_1e21_V_per_m2": 5.16, "asymmetry": 0.0}}}, "ground_state": {"method": "r²SCAN", "program": "dft", "energy_above_hull_meV_per_atom": 0, "magnetic_order": "ferromagnetic"}, "notes_on_the_results": {"notes": ["Among the atoms of Mn, Vzz lies along 3 different directions.", "By Löwdin's projections, Mn's d orbitals hold 5.50 electrons, and dxy + dx²−y² − (dxz + dyz)/2 − dz² is +0.01, with z along the axis of Vzz. These counts move charge from anions to cations, so they compare only between sites with like neighbours, and to about 0.03 electron. A positive imbalance makes Vzz more positive, but uneven p orbitals, which aren't counted, often outweigh it.", "At Rh, a coarser mesh of k-points may change the gradient by up to a quarter, or by 0.04 × 10²¹ V/m² where it is small."]}, "run_times": {"this_property": ["r²SCAN single point with electric field gradients (8 atoms, 16×16×16 k-mesh, spin-polarised): 24 s on 16 vCPUs (AMD EPYC).", "r²SCAN single point with electric field gradients (8 atoms, 12×12×12 k-mesh, spin-polarised): 40 s on 4 vCPUs (AMD EPYC).", "r²SCAN single point (8 atoms, 10×10×10 k-mesh, spin-polarised): 40 s on 4 vCPUs (AMD EPYC).", "Together these used 12 vCPU-minutes."]}}